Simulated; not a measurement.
{"formula": "AcMo(BO3)2", "space_group": "R-3", "property": "magnetocrystalline anisotropy and orbital moments", "method": {"name": "r²SCAN with spin–orbit coupling, in the projected form, by second variation", "program": "dft", "known_error": "On insulators with first-row d³ or high-spin d⁵ ions in our tests, it missed the measured anisotropy by up to 0.35 meV per magnetic atom. On eight of those in the DFT code, second variation missed by up to 0.13 meV, which was half of that crystal's measured value, and gave the wrong sign for one with a tiny anisotropy. r²SCAN has no unique form for spins that can tilt. On 60 random magnets with small cells, in the DFT code but with older PAW data and coarser k-meshes, the spin–orbit part in its multicollinear form, which we trust less, differed from the projected form's by a median of 21%, and had the other sign for 6. In the projected form, second variation came within 10% of self-consistent runs for 56 of the 58 of those that had both."}, "notes": ["These values belong to the calculated collinear order, which may well not be the real one, and another order would have others.", "With so heavy an element, second variation can be a third off a self-consistent result.", "With 4d and 5d ions we have set three insulators against measurements, whose sizes are uncertain by a factor of two or three. For SrRu₂O₆ and NaOsO₃ r²SCAN gave the measured easy axis, but a smaller size, by up to about five times, or fifteen with canting left out. For (NH₄)₂ReF₆, with rubidium standing in for its ammonium, it gave about twice the size that a powder's susceptibility suggests, and the other sign.", "The anisotropy is for 0 K, and includes the dipolar energy. We haven't tested the orbital moments against measurements.", "The remaining notes are on the crystal's structure and ground state.", "The gap in r²SCAN+U may be too narrow, but a U on Mo or W can also open a gap in a crystal that is really a metal.", "r²SCAN+U can choose the wrong magnetic order, or give one to a crystal that really has none."], "caution": "The crystal's structure or ground state is in some doubt; see the notes after the results.", "values": {"anisotropy_constant_MJ_per_m3": -0.51, "anisotropy_energy_meV_per_magnetic_atom": -0.4, "easy_plane_at_right_angles_to": "c", "direction_is_clear_of_the_known_error": true, "field_that_turns_it_out_of_the_plane_T": 4.6, "spin_magnetisation_T": 0.28, "orbital_moments_μB": {"spins along c": {"Mo": -0.059}, "spins along a": {"Mo": -0.066}}}, "structure": {"cell": {"a": 5.048, "c": 16.923}, "sites": [["Ac", "3a", 0, 0, 0], ["Mo", "3b", 0, 0, 0.5], ["B", "6c", 0, 0, 0.239], ["O", "18f", 0.0401, 0.422, 0.909]], "relaxed_in": "r²SCAN+U (U = 2.7 eV on Mo)", "starting_structure": "a calculated one from the Alexandria database"}, "ground_state": {"method": "r²SCAN+U", "program": "dft", "energy_above_hull_meV_per_atom": 26, "magnetic_order": "ferromagnetic", "kind_of_order_is_decided_in_this_method": false}, "notes_on_the_results": {"notes": ["Spin–orbit coupling is added to the collinear state by second variation. In r²SCAN the spin moments within atomic spheres are Mo 1.77 μB. This calculation leaves out the U, so its moments and gap differ from the ground state's. Without spin–orbit coupling, and on a rough k-mesh, the gap is about 2.6 eV.", "The spins lie in the plane at right angles to c. Along c they cost 0.396 meV per magnetic atom more, so K = −0.51 MJ/m³.", "In meV per magnetic atom, the energy along a less that along c is made of −0.390 from spin–orbit coupling in second variation and −0.006 from the dipolar fields between the atoms (without a sample's shape). Half the change in each element's spin–orbit energy is Ac −0.031, Mo −0.360, B +0.000, O −0.002. That splits what two elements cause together equally between them, and would add up to the first part if second order were exact.", "Orbital moments are means over a site's atoms, projected on orthogonalised (Löwdin) atomic orbitals, in second variation, and positive where parallel to the atom's spin.", "As a magnet it has no easy axis, and so no magnetic hardness.", "The dipolar part is summed over the spin density of the run without spin–orbit coupling. It leaves out each atom's field on itself, taking an atom to be all the points that lie nearest to it. With touching spheres as the atoms, it would be −0.009 meV per magnetic atom, in place of −0.006.", "In its projected form, r²SCAN sees the spin density only along the direction that is being tested, so a tilt of the spins away from that direction has no exchange field.", "The finest k-mesh has 648 points, with a smearing of 0.05 eV. The directions are compared by their free energies at that smearing. The PAW data and the cutoff, of 594 eV, are the defaults of the DFT code.", "The remaining notes are on the crystal's structure and ground state.", "The magnetic order is undecided, since the lowest states are too close to rank with confidence.", "The gap depends on the order: in r²SCAN+U and on the same k-points, another state, with opposed spins and no net moment, has a gap that is 0.22 eV wider."]}, "run_times": {"this_property": ["r²SCAN single point (10 atoms, 81 k-points, spin-polarised): 13 s on 4 vCPUs (Intel Xeon).", "NumPy and SciPy, dipolar sum over the spin density: 8 s on 4 vCPUs (Intel Xeon).", "r²SCAN single point with force-theorem magnetic anisotropy, continued from the converged state, 2 runs (10 atoms, 81 k-points, spin-polarised): 26 s and 79 s (648-point k-mesh for the non-self-consistent bands) on 4 vCPUs (Intel Xeon).", "Together these used 8.4 vCPU-minutes."]}}